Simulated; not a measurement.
{"formula": "Mg4P6N12S", "space_group": "I-43m", "property": "quasiparticle band gap", "method": {"name": "G₀W₀ from r²SCAN, without phonons or spin–orbit coupling", "program": "dft", "known_error": "In our tests on 11 crystals to which it gave over 7 eV, G₀W₀ from r²SCAN missed the measured band gap by 0.45 eV on average and by up to 0.9, and was too wide in all five oxides and too narrow in three of four fluorides."}, "notes": ["Excitons absorb light below this gap: by some tens of meV in a covalent semiconductor, by up to several tenths of an eV in an oxide, and by 1 to 4 eV where molecular ions or separate groups, such as NO₂⁻ or VO₄³⁻, hold them.", "The DFT code gives the quasiparticle levels, and our own scripts extrapolate them in plane waves and k-points and interpolate them onto a denser mesh of k-points."], "values": {"band_gap_eV": 7.12, "gap_type": "indirect", "valence_top_at": "N", "conduction_bottom_at": "Γ", "least_direct_gap_eV": 7.24, "least_direct_gap_at": "Γ", "numerical_error_eV": 0.07, "quasiparticle_weight_at_valence_top": 0.8, "quasiparticle_weight_at_conduction_bottom": 0.84, "gap_between_the_same_states_in_r²SCAN_eV": 5.52, "gap_between_the_same_states_with_bare_exchange_eV": 13.5}, "structure": {"cell": {"a": 8.285}, "sites": [["Mg", "8c", 0.1713, 0.1713, 0.1713], ["P", "12d", 0.25, 0.5, 0], ["N", "24g", 0.1428, 0.1428, 0.4173], ["S", "2a", 0, 0, 0]], "relaxed_in": "r²SCAN", "starting_structure": "a measured one from the Crystallography Open Database"}, "ground_state": {"method": "r²SCAN", "program": "dft", "energy_above_hull_meV_per_atom": 0, "band_gap_eV": 5.52, "magnetic_order": "none"}, "notes_on_the_results": {"notes": ["On 27 k-points, with the screening and the empty bands cut off at 100 eV, G₀W₀'s gap is an unconverged 6.68 eV. Extrapolating the mesh, from 8 and 27 points, changes that by 0.00 eV. Extrapolating the basis, by runs with harder PAW files and cutoffs of up to 260 eV on a coarser mesh, and by a remainder that is fitted to higher cutoffs in small cells, changes it by +0.43 eV. An edge lies between the mesh's points, where the correction is interpolated. The numerical error is about ±0.07 eV, mostly from the basis."]}, "run_times": {"this_property": ["G₀W₀@r²SCAN quasiparticle energies with their ground state, 5 runs (23 atoms): from 13 s (2 k-points, 714 bands, 100 eV screening cutoff) to 59 s (3×3×3 k-mesh, 714 bands, 100 eV screening cutoff) on 4 vCPUs (AMD EPYC), summing to 2.4 min.", "G₀W₀@r²SCAN quasiparticle energies with their ground state (23 atoms, 2 k-points, 2,775 bands, 260 eV screening cutoff): 35 s on 16 vCPUs (AMD EPYC).", "r²SCAN single point with band energies (23 atoms, 32 k-points, bands at 3 k-points): 9 s on 4 vCPUs (AMD EPYC).", "Together these used 20 vCPU-minutes."]}}